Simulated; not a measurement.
{"material": "amorphous Al₀.₇Y₀.₃O₁.₅ on 3C-SiC", "family": "amorphous insulators on silicon, germanium and other cubic channels", "design": {"channel": "3C-SiC", "host": "Al", "guest": "Y", "share": 0.3, "nitrogen": 0}, "what": "one cell of amorphous Al₀.₇Y₀.₃O₁.₅", "formula": "Al32Y14O69", "method": "Quenched from the melt with the learned potential PET-MAD, which also gave the vibrations, and relaxed with its cell in r²SCAN (our DFT code). The gap with vibrations is from one snapshot, so its difference from the gap at rest is noisy. A gap is at Γ. It passes over one filled level for every 20 anions, and up to as many empty ones that are spread over fewer than ten atoms. Our DFT code is version 0.2.0, and VASP is version 6.6.1, in our patched build r10. PET-MAD gives forces in two ways, as the gradient of its energy and by a quicker direct prediction, which needn't agree with it. This cell was quenched with the gradient, and the glasses in the method's own check against measurements with the direct forces. The optical permittivity is from r²SCAN in VASP.", "check_against_measurements": {"summary": "This method failed its check, against internal photoemission from one group on 12 channels and photoemission from seven groups on silicon. Between channels, a change in the insulator's conduction edge over the channel's valence edge was 0.68 eV off (root mean square), where 0.5 was allowed and predicting no change gives 0.70. A change of insulator was 0.69 eV off for electrons, against 0.64, and 0.87 for holes, against 0.92. Without silica, both were about twice as far off as predicting no change. Against internal photoemission, the conduction edges of insulators other than silica lay 0.5 eV too low on silicon, on average, and 0.5 eV too high on germanium. Barriers for holes were 0.7 eV too high on average, and Al₂O₃'s and HfO₂'s on silicon 0.9 to 2.3 eV too high. Nine of the alloy channels weren't compared, SiGe among them. The channel's gap, which the barrier for electrons subtracts, is unchecked, as are the density, the permittivity and the bonds.", "properties": {}}, "caveats": ["By our own rule, a cell is partly crystallised if its cations' strongest Bragg peak is over half a perfect crystal's. Glassy ones have 0.15 to 0.4 of it, and some lie between.", "The hybrid's gaps of these glasses can miss those of real films by about 2 eV either way. Silica's is 9.9 eV against a measured 8.9 (Afanas'ev and Stesmans, 2000)."], "quench_ps": 14.1, "partly_crystallised": false, "density_g_cm3": 3.671, "optical_permittivity_zz": 3.032, "gap_ev": {"r2scan": 4.265, "hse06": 5.305, "dielectric_dependent_pbe0": 6.807, "dielectric_dependent_pbe0_with_vibrations": 6.534}, "cations": {"Al": {"anions_around": 4.281, "median_bond_angstrom": 1.782}, "Y": {"anions_around": 6.571, "median_bond_angstrom": 2.317}}, "largest_force_left_ev_angstrom": 0.053, "structure_from_learned_potential": {"lattice_angstrom": [[11.304, 0.0, 0.0], [0.0, 11.304, 0.0], [0.0, 0.0, 11.304]], "sites_fractional": [["O", 0.2824, 0.804, 0.3876], ["O", 0.8385, 0.0613, 0.7312], ["O", 0.184, 0.568, 0.7509], ["O", 0.5451, 0.1568, 0.5344], ["Al", 0.1652, 0.9021, 0.3555], ["Al", 0.4897, 0.0388, 0.6467], ["Al", 0.4992, 0.2731, 0.0236], ["Al", 0.4495, 0.2821, 0.5918], ["O", 0.1907, 0.3363, 0.0458], ["Y", 0.6749, 0.4161, 0.5017], ["O", 0.5848, 0.4069, 0.0705], ["Al", 0.0922, 0.3073, 0.9333], ["Y", 0.4587, 0.8932, 0.3401], ["O", 0.8721, 0.6856, 0.288], ["Al", 0.6098, 0.3825, 0.8101], ["Y", 0.6549, 0.6365, 0.2733], ["Al", 0.9368, 0.361, 0.5419], ["O", 0.5722, 0.5633, 0.452], ["O", 0.7733, 0.8579, 0.9029], ["Al", 0.2757, 0.8002, 0.1144], ["O", 0.4131, 0.9459, 0.7626], ["Al", 0.1177, 0.1705, 0.4039], ["O", 0.6322, 0.8058, 0.356], ["Al", 0.6386, 0.0463, 0.054], ["O", 0.275, 0.4723, 0.3299], ["O", 0.7859, 0.5217, 0.1429], ["Al", 0.9729, 0.702, 0.4018], ["Y", 0.5312, 0.7866, 0.705], ["O", 0.8201, 0.2739, 0.1091], ["O", 0.9496, 0.6222, 0.75], ["O", 0.3819, 0.1519, 0.9467], ["O", 0.4767, 0.3276, 0.8755], ["O", 0.3903, 0.1629, 0.6896], ["Al", 0.0445, 0.4991, 0.7607], ["O", 0.4186, 0.6228, 0.7485], ["O", 0.717, 0.104, 0.3404], ["O", 0.0464, 0.5332, 0.1828], ["O", 0.4389, 0.3486, 0.4348], ["O", 0.0092, 0.2954, 0.4198], ["Al", 0.0365, 0.005, 0.1686], ["Al", 0.2848, 0.3275, 0.3775], ["Al", 0.3179, 0.5338, 0.675], ["O", 0.1568, 0.9, 0.2006], ["Y", 0.7322, 0.661, 0.9236], ["O", 0.3832, 0.5401, 0.0037], ["O", 0.335, 0.5808, 0.5223], ["O", 0.2347, 0.6589, 0.1753], ["O", 0.0079, 0.0968, 0.2906], ["Al", 0.449, 0.4668, 0.127], ["O", 0.734, 0.3151, 0.8624], ["Al", 0.3974, 0.9943, 0.9105], ["Al", 0.5526, 0.8264, 0.0615], ["Y", 0.182, 0.5427, 0.019], ["O", 0.4152, 0.068, 0.2717], ["O", 0.0267, 0.8494, 0.4045], ["O", 0.2236, 0.2668, 0.5039], ["O", 0.5405, 0.9644, 0.9661], ["O", 0.7502, 0.0861, 0.9521], ["Al", 0.9472, 0.8808, 0.5412], ["Al", 0.7373, 0.9904, 0.8245], ["O", 0.8461, 0.4959, 0.559], ["Y", 0.0178, 0.0694, 0.7912], ["O", 0.7085, 0.6924, 0.706], ["Al", 0.7178, 0.3858, 0.1461], ["O", 0.6428, 0.9358, 0.158], ["O", 0.5732, 0.362, 0.657], ["O", 0.0111, 0.898, 0.9139], ["O", 0.2112, 0.2276, 0.2888], ["Y", 0.7383, 0.0977, 0.5669], ["O", 0.1922, 0.7637, 0.9719], ["O", 0.478, 0.5471, 0.2523], ["O", 0.428, 0.8065, 0.1579], ["Al", 0.8362, 0.6349, 0.6414], ["Al", 0.1729, 0.2786, 0.652], ["O", 0.031, 0.9054, 0.6635], ["O", 0.4043, 0.3145, 0.1479], ["Al", 0.351, 0.2494, 0.8205], ["O", 0.1105, 0.6286, 0.414], ["O", 0.9673, 0.22, 0.9101], ["O", 0.8315, 0.959, 0.4857], ["O", 0.3053, 0.9463, 0.0283], ["Al", 0.2371, 0.6994, 0.4927], ["Al", 0.9121, 0.6069, 0.1549], ["Y", 0.2757, 0.1565, 0.1262], ["Al", 0.429, 0.5176, 0.4006], ["Al", 0.1605, 0.9336, 0.9645], ["Al", 0.4742, 0.6012, 0.8921], ["O", 0.1079, 0.1366, 0.6386], ["O", 0.5325, 0.7459, 0.9083], ["O", 0.6517, 0.7093, 0.0953], ["Y", 0.5454, 0.1956, 0.3062], ["Al", 0.8196, 0.2306, 0.9553], ["O", 0.6076, 0.5267, 0.863], ["O", 0.6283, 0.9857, 0.7073], ["Al", 0.8952, 0.8517, 0.0033], ["O", 0.9038, 0.9306, 0.1378], ["O", 0.1098, 0.0665, 0.0467], ["O", 0.1966, 0.9741, 0.8187], ["O", 0.6941, 0.3574, 0.3034], ["O", 0.045, 0.3826, 0.6542], ["Al", 0.1653, 0.5687, 0.2778], ["Y", 0.2403, 0.9761, 0.6269], ["O", 0.1834, 0.0286, 0.4398], ["O", 0.193, 0.2639, 0.8149], ["O", 0.9005, 0.7284, 0.5363], ["Y", 0.1056, 0.7633, 0.7799], ["O", 0.2195, 0.777, 0.6228], ["O", 0.5872, 0.1781, 0.1073], ["Y", 0.8607, 0.2284, 0.3048], ["Y", 0.7765, 0.9172, 0.2981], ["O", 0.4457, 0.9274, 0.5447], ["O", 0.908, 0.698, 0.0285], ["O", 0.0419, 0.454, 0.9065], ["O", 0.3301, 0.3749, 0.6745], ["O", 0.8116, 0.269, 0.5214]]}, "structure_after_r2scan": {"lattice_angstrom": [[11.502, 0.204, 0.008], [0.204, 11.337, -0.13], [0.008, -0.13, 11.147]], "sites_fractional": [["O", 0.2823, 0.8059, 0.3868], ["O", 0.8355, 0.0617, 0.7327], ["O", 0.1816, 0.5654, 0.7457], ["O", 0.5449, 0.1505, 0.5308], ["Al", 0.164, 0.9044, 0.3555], ["Al", 0.4899, 0.0396, 0.6462], ["Al", 0.505, 0.2731, 0.0279], ["Al", 0.4581, 0.2831, 0.5964], ["O", 0.1834, 0.3366, 0.047], ["Y", 0.6762, 0.4213, 0.5031], ["O", 0.5871, 0.4076, 0.0763], ["Al", 0.0888, 0.3134, 0.9302], ["Y", 0.4542, 0.8964, 0.3418], ["O", 0.8742, 0.7021, 0.2842], ["Al", 0.6141, 0.3788, 0.8124], ["Y", 0.6424, 0.638, 0.2709], ["Al", 0.9315, 0.3612, 0.5398], ["O", 0.5645, 0.5627, 0.4544], ["O", 0.7763, 0.8589, 0.9005], ["Al", 0.2822, 0.7945, 0.1149], ["O", 0.4121, 0.9514, 0.7631], ["Al", 0.118, 0.1717, 0.3969], ["O", 0.6273, 0.8081, 0.3568], ["Al", 0.6427, 0.0438, 0.0551], ["O", 0.2742, 0.4693, 0.3318], ["O", 0.7884, 0.5168, 0.1718], ["Al", 0.9781, 0.7085, 0.3957], ["Y", 0.5266, 0.7871, 0.6982], ["O", 0.8184, 0.272, 0.1129], ["O", 0.9471, 0.6248, 0.7459], ["O", 0.3741, 0.1544, 0.9414], ["O", 0.4897, 0.3157, 0.8769], ["O", 0.3929, 0.1659, 0.6861], ["Al", 0.0432, 0.5024, 0.7582], ["O", 0.4141, 0.6327, 0.7477], ["O", 0.718, 0.0997, 0.3389], ["O", 0.0489, 0.5451, 0.1793], ["O", 0.4343, 0.347, 0.4408], ["O", 0.0065, 0.2919, 0.4188], ["Al", 0.0376, 0.0016, 0.1634], ["Al", 0.2816, 0.3294, 0.3911], ["Al", 0.3209, 0.5359, 0.6769], ["O", 0.1583, 0.8954, 0.1975], ["Y", 0.7308, 0.6637, 0.9092], ["O", 0.3853, 0.5415, 0.9961], ["O", 0.3335, 0.5815, 0.5227], ["O", 0.2434, 0.6533, 0.1753], ["O", 0.0156, 0.0984, 0.2864], ["Al", 0.4477, 0.4705, 0.1234], ["O", 0.7414, 0.319, 0.8647], ["Al", 0.4008, 0.998, 0.9144], ["Al", 0.5554, 0.8258, 0.0586], ["Y", 0.1837, 0.5499, 0.0134], ["O", 0.4208, 0.0686, 0.2726], ["O", 0.0297, 0.8543, 0.4073], ["O", 0.2157, 0.2726, 0.5158], ["O", 0.5419, 0.9672, 0.9679], ["O", 0.751, 0.0877, 0.9533], ["Al", 0.9429, 0.8821, 0.5424], ["Al", 0.737, 0.9902, 0.8228], ["O", 0.8452, 0.4986, 0.5515], ["Y", 0.011, 0.0565, 0.8004], ["O", 0.7079, 0.6928, 0.699], ["Al", 0.7169, 0.3854, 0.1558], ["O", 0.6518, 0.9272, 0.1508], ["O", 0.5887, 0.3491, 0.6562], ["O", 0.0138, 0.8872, 0.9231], ["O", 0.2177, 0.2304, 0.2945], ["Y", 0.7357, 0.1029, 0.5698], ["O", 0.1976, 0.7564, 0.973], ["O", 0.4717, 0.5491, 0.2535], ["O", 0.4324, 0.8036, 0.1569], ["Al", 0.8384, 0.6389, 0.634], ["Al", 0.1518, 0.2682, 0.6569], ["O", 0.0177, 0.899, 0.6703], ["O", 0.4013, 0.322, 0.1392], ["Al", 0.3555, 0.2601, 0.8154], ["O", 0.1145, 0.6341, 0.4115], ["O", 0.9695, 0.2232, 0.9107], ["O", 0.8285, 0.9605, 0.4861], ["O", 0.3088, 0.9399, 0.0237], ["Al", 0.238, 0.7018, 0.4899], ["Al", 0.9072, 0.6068, 0.1571], ["Y", 0.2687, 0.1715, 0.1182], ["Al", 0.4258, 0.5146, 0.4013], ["Al", 0.1652, 0.9249, 0.9659], ["Al", 0.4753, 0.6064, 0.8889], ["O", 0.103, 0.1268, 0.6517], ["O", 0.5337, 0.7498, 0.9033], ["O", 0.6487, 0.7, 0.0882], ["Y", 0.5466, 0.1919, 0.3123], ["Al", 0.8221, 0.23, 0.9569], ["O", 0.6056, 0.5267, 0.8571], ["O", 0.6271, 0.9888, 0.7082], ["Al", 0.8943, 0.8453, 0.005], ["O", 0.906, 0.9303, 0.1397], ["O", 0.1105, 0.0621, 0.0422], ["O", 0.1882, 0.956, 0.8149], ["O", 0.6879, 0.35, 0.3098], ["O", 0.0329, 0.379, 0.6579], ["Al", 0.1687, 0.568, 0.2748], ["Y", 0.2444, 0.9755, 0.6303], ["O", 0.1853, 0.0321, 0.4399], ["O", 0.1975, 0.2797, 0.8108], ["O", 0.9017, 0.7303, 0.5305], ["Y", 0.1056, 0.7636, 0.7761], ["O", 0.2188, 0.7816, 0.6209], ["O", 0.5873, 0.1753, 0.1118], ["Y", 0.857, 0.2201, 0.3077], ["Y", 0.7751, 0.9079, 0.2987], ["O", 0.4457, 0.9238, 0.5467], ["O", 0.8961, 0.6909, 0.0262], ["O", 0.042, 0.4612, 0.9061], ["O", 0.3584, 0.384, 0.6876], ["O", 0.8118, 0.2691, 0.5194]]}, "run_times": ["r²SCAN and HSE06 on the channel's crystal in our DFT code (8 atoms): 9 s on 16 vCPUs (AMD EPYC).", "melt and quench of the insulator on the channel with PET-MAD, 10 runs (240 atoms): 453 to 1,575 s each on 16 vCPUs (AMD EPYC, Intel Xeon).", "r²SCAN relaxation of the stack in our DFT code, 10 runs (240 atoms): 89 to 199 s each on 16 vCPUs (Intel Xeon).", "melt, quench and vibrations of the glass with PET-MAD, on its energy's gradient, 6 runs (115 atoms): 2,266 to 3,329 s each on 4 vCPUs (AMD EPYC, Intel Xeon).", "r²SCAN relaxation of the glass in our DFT code, 6 runs (115 atoms): 130 to 375 s each on 16 vCPUs (Intel Xeon).", "levels of the glass in our DFT code, once with HSE06 and twice with dielectric-dependent PBE0, 6 runs (115 atoms): 246 to 623 s each on 16 vCPUs (Intel Xeon)."]}